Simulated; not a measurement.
{"formula": "Ca2CoReO6", "space_group": "P2_1/c", "property": "effective masses", "method": {"name": "r²SCAN+U without spin–orbit coupling or phonons, as the bare bands' conductivity masses, averaged over each edge's carriers at 300 K", "program": "The DFT code and BoltzTraP2 26.3.1", "known_error": "Our tests don't cover masses that fail their checks, or that are from a gap under 0.1 eV."}, "notes": ["Carrier masses, by BoltzTraP2 on the DFT code's bands in r²SCAN+U without spin–orbit coupling, whose gap is 0.07 eV. They are averaged over the carriers in all of a band edge's valleys at 300 K, with one relaxation time. Below, k is in the reciprocal axes of the conventional cell. The figures in these notes are only a guide, and aren't given as values.", "These masses can depend strongly on the U, and with the same U two codes differed by a quarter in one of our tests. Real carriers in such a crystal may hop as small polarons, which are left out.", "The remaining notes are on the crystal's structure and ground state.", "The magnetic orders were compared without spin–orbit coupling, which is strong on Re, and can change which is lowest.", "r²SCAN+U can choose the wrong magnetic order, or give one to a crystal that really has none."], "caution": "Some of these results are doubtful; see the notes after them.", "structure": {"cell": {"a": 5.348, "b": 5.614, "c": 9.379, "beta": 124.89}, "sites": [["Ca", "4e", 0.2372, 0.0585, 0.7494], ["Co", "2a", 0, 0, 0], ["Re", "2d", 0.5, 0, 0.5], ["O", "4e", 0.1729, 0.1859, 0.4581], ["O", "4e", 0.2601, 0.7125, 0.4469], ["O", "4e", 0.3497, 0.0337, 0.2577]], "relaxed_in": "r²SCAN+U (U = 2.3 eV on Co)", "starting_structure": "a calculated one from the Open Quantum Materials Database"}, "values": {"electron_mass_mₑ": null, "hole_mass_mₑ": null}, "ground_state": {"method": "r²SCAN+U", "program": "dft", "energy_above_hull_meV_per_atom": 0, "magnetic_order": "ferrimagnetic"}, "notes_on_the_results": {"notes": ["Electrons, whose edge lies at Γ: 2.51 mₑ at 4° from a, 3.00 along b and 5.96 at 4° from the normal to the ab plane, with a harmonic mean of 3.34. Their density-of-states mass, that of one band with both spins which would hold as many carriers as all their valleys do, is 2.17 mₑ. At the edge's own wavevector, the next band of its spin lies 0.09 eV higher. Among the states within 0.1 eV of the edge, that vertical distance falls to zero. The other spin's edge lies about 0.46 eV higher.", "Holes, whose edge lies at a point near k = (0.33, 0.12, −0.67): 2.01 mₑ at 26° from the normal to the ab plane, 3.46 along b and 12.0 at 10° from [10−1], with a harmonic mean of 3.44. Their density-of-states mass, that of one band with both spins which would hold as many carriers as all their valleys do, is 5.02 mₑ. At the edge's own wavevector, the next band of its spin lies 0.40 eV lower. Among the states within 0.1 eV of the edge, that vertical distance falls to about 0.13 eV. The other spin's edge lies about 1.66 eV lower.", "With a gap under 0.1 eV the masses are unsure, since a slight error in the levels could close it, or change a light mass greatly.", "The remaining notes are on the crystal's structure and ground state.", "The lowest calculated mixture of competing phases rests on the fitted energy of Co, with which that metal's compounds are usually off by 0.1 eV for each of its atoms, and seldom by over 0.3. Alloys and other metal-rich compounds of Co are left out in r²SCAN+U, and one of them might lower the mixture.", "The crystal has moments on Re, which has no U, and in our tests on such compounds so narrow a gap in r²SCAN+U was typically a seventh of HSE06's."]}, "run_times": {"this_property": ["r²SCAN+U single point with band energies, 7 runs (20 atoms, 448 k-points, spin-polarised): from 58 s (bands at 1 k-point) to 1.8 min (bands at 320 k-points) on 16 vCPUs (AMD EPYC), summing to 9.3 min.", "BoltzTraP2, band interpolation and Boltzmann transport (20 atoms, 7 bands, 636 irreducible k-points): 30 s on 4 vCPUs (Intel Xeon).", "Together these used 2.5 vCPU-hours."]}}